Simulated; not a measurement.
{"formula": "PdPtSbO6", "space_group": "C2/c", "property": "Mössbauer parameters", "of": {"nucleus": "121Sb"}, "method": {"name": "r²SCAN", "program": "dft", "known_error": "In our tests its isomer shifts missed 16 measured ones by 0.5 mm/s on average, and its quadrupole couplings missed 83 measured ones of various elements, three of them Sb's, by 10% in the median."}, "notes": ["The parameters are for atoms at rest. Velocities are for the γ ray of 37.13 keV. The coupling is eQVzz, for the ground level's tabulated quadrupole moment Q of −543 mb (Stone, IAEA, INDC(NDS)-0833, 2021).", "The hyperfine field rests on the calculated magnetic order, leaves out its orbital and dipolar parts, and isn't given as a value. At Sb in Pd₂MnSb it was 15% too large (Phys. Rev. C 13, OSTI 7362589).", "The isomer shift is against InSb, from the density at the nucleus by a straight line that is fitted to the measured shifts of 16 sites. In our tests that line put InSb itself at +0.47 mm/s, and not at zero. How well it ranks similar crystals hasn't been tested.", "Spin–orbit coupling is left out, which can move the gradients at and beside Pt and Sb. In our tests it moved some heavy elements' by next to nothing, and Bi's in Bi₂Se₃ by over half.", "The gradients are those of the magnetic state, whose order, uneven filling of the orbitals or slight distortion can give a site a gradient or an asymmetry that the structure's symmetry forbids.", "The remaining notes are on the crystal's structure and ground state.", "r²SCAN can choose the wrong magnetic order, or give one to a crystal that really has none."], "caution": "The crystal's structure or ground state is in some doubt; see the notes after the results.", "values": {"sites": {"Sb": {"isomer_shift_mm_per_s": 6.41, "quadrupole_coupling_mm_per_s": -3.24, "Vzz_1e21_V_per_m2": 7.39, "asymmetry": 0.48, "Vzz_axis": "at 68° to its shortest bond (to O)", "contact_hyperfine_field_T": null}}}, "structure": {"cell": {"a": 5.27, "b": 8.842, "c": 8.816, "beta": 92.99}, "sites": [["Pd", "4a", 0, 0, 0], ["Pt", "4e", 0, 0.329, 0.25], ["Sb", "4e", 0, 0.6632, 0.25], ["O", "8f", 0.1411, 0.4968, 0.1304], ["O", "8f", 0.1678, 0.1778, 0.6292], ["O", "8f", 0.1697, 0.1716, 0.1255]], "relaxed_in": "r²SCAN", "starting_structure": "a calculated one from the Alexandria database"}, "ground_state": {"method": "r²SCAN", "program": "dft", "energy_above_hull_meV_per_atom": 62, "magnetic_order": "antiferromagnetic"}, "notes_on_the_results": {"notes": ["At Sb the calculation gives a contact hyperfine field of zero.", "By Löwdin's projections, Sb's valence shell holds 1.05 s and 1.74 p electrons, of which the p orbital along the axis of Vzz holds 0.56 electrons, and the two across it 0.59 each on average. These counts move charge from anions to cations, so they compare only between sites with like neighbours, and to about 0.03 electron. In our tests an imbalance of under 0.2 electron followed the gradient poorly. In a few test crystals an s electron was worth about −19 mm/s of shift, and a p electron +1.", "The remaining notes are on the crystal's structure and ground state.", "The crystal's relaxation began in space group P-31c with 18 atoms in the primitive cell, and didn't keep that symmetry.", "The ground state's band edges weren't searched for again with spin–orbit coupling, so its gap with that may be too wide.", "Without a U, the gap in r²SCAN of a compound with moments on an open d shell can be several times too narrow."]}, "run_times": {"this_property": ["r²SCAN single point with electric field gradients, 2 runs (36 atoms, spin-polarised): 51 s (128 k-points) and 85 s (250 k-points) on 16 vCPUs (AMD EPYC).", "r²SCAN single point (36 atoms, 300 k-points, spin-polarised): 1.7 min on 16 vCPUs (AMD EPYC).", "Together these used 63 vCPU-minutes."]}}